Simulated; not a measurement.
{"formula": "GaPaSnO6", "space_group": "P-31c", "property": "relaxed structure and formation energy", "method": {"name": "r²SCAN", "program": "dft", "known_error": "On compounds of Pa to Cm in our tests, with or without rVV10, it missed over 50 measured formation enthalpies by 0.07 to 0.08 eV per atom and 147 volumes by 2.2% on average. Its competing phases and elements may have used any of our builds. Put on one zero, their energies agreed within 0.13 meV per atom in nine of ten, but about one magnetic run in fifty ended in another state."}, "notes": ["A learned potential took the relaxation's first steps, and DFT finished it. No distortion of lower symmetry was looked for, except any that an order of spins or orbitals brings, so the crystal may be unstable against one.", "The values with spin–orbit coupling rest on a further run, with no atom moved. All the others leave it out. With Pa to Cm we haven't tested the coupling's effect on the formation energy against measurement, and it can differ much between functionals and between programs.", "The hull is built from a list of measured and predicted phases of these elements, in the same method. Most of those were relaxed by a learned potential and then loosely by DFT, which in a few left the potential's cell as it was.", "In our tests the cohesive energies of Th to Cm missed by up to 1 eV per atom.", "Our list of phases has no other structure of this formula, so none was compared.", "Few compounds of Pa have been made, so a missing competing phase is likelier than usual.", "Protactinium has no stable isotope, so this crystal is radioactive.", "Where empty 5f levels set the gap, that in r²SCAN can be far narrower than a hybrid functional's, and we haven't tested it against measurement.", "With spin–orbit coupling a gap in r²SCAN is usually too narrow, so it needn't be nearer the real one than the gap without."], "structure": {"cell": {"a": 5.17, "c": 9.601}, "sites": [["Ga", "2c", "1/3", "2/3", 0.25], ["Pa", "2b", 0, 0, 0], ["Sn", "2d", "2/3", "1/3", 0.25], ["O", "12i", 0.0103, 0.3503, 0.1345]], "relaxed_in": "r²SCAN", "before_relaxation": {"source": "a calculated one from the Alexandria database", "space_group": "P-31c", "cell": {"a": 5.232, "c": 9.669}, "sites": [["Ga", "2c", "1/3", "2/3", 0.25], ["Pa", "2b", 0, 0, 0], ["Sn", "2d", "2/3", "1/3", 0.25], ["O", "12i", 0.0101, 0.3482, 0.1337]]}}, "values": {"formation_energy_eV_per_atom": -2.651, "energy_above_hull_meV_per_atom": 49, "cohesive_energy_eV_per_atom": 5.93, "band_gap_eV": 3.27, "gap_is_direct": false, "least_direct_gap_eV": 3.31, "density_g_per_cm3": 7.7, "volume_Å3_per_atom": 12.35, "magnetic_order": "none", "formation_energy_with_spin_orbit_eV_per_atom": -2.661, "band_gap_with_spin_orbit_eV": 3.08, "least_direct_gap_with_spin_orbit_eV": 3.11, "dimensions_of_bonding": 3, "is_polar": false, "nearest_neighbours_Å": {"Ga–O": 1.99, "Sn–O": 2.06, "Pa–O": 2.2}, "neighbours": {"Ga": "6 O at 1.99 Å [GaO₆ octahedron]", "Pa": "6 O at 2.20 Å [PaO₆ octahedron]", "Sn": "6 O at 2.06 Å [SnO₆ octahedron, angles 83 to 94°]", "O": "1 Ga at 1.99 Å, 1 Sn at 2.06 Å and 1 Pa at 2.20 Å"}, "shortest_distances_of_other_pairs_Å": {"Ga–Sn": 2.99, "Ga–Pa": 3.83, "Pa–Sn": 3.83}, "lowest_mixture_of_other_formulas": [{"formula": "Pa2O5", "space_group": "R-3m", "share_of_atoms": 0.389, "formation_energy_eV_per_atom": -3.848, "structure_is_from": "our own calculations"}, {"formula": "SnO2", "space_group": "P4_2/mnm", "share_of_atoms": 0.333, "formation_energy_eV_per_atom": -1.869, "structure_is_from": "the Materials Project"}, {"formula": "Ga2O3", "space_group": "C2/m", "share_of_atoms": 0.278, "formation_energy_eV_per_atom": -2.087, "structure_is_from": "the Materials Project"}], "energy_above_that_mixture_meV_per_atom": 49}, "notes_on_the_results": {"notes": ["Through its 6 O, Ga shares edges with 3 Sn, and corners with 6 Pa. Through its 6 O, Pa shares corners with 6 Ga and 6 Sn. Through its 6 O, Sn shares edges with 3 Ga, and corners with 6 Pa.", "The formation energy is relative to α-Ga, tetragonal Pa, grey Sn and O₂ molecules.", "No moments survive from a start with parallel spins.", "The band gap is indirect, from a point near k = (0.25, 0, 0) to a point near k = (0.63, −0.31, 0.19). The least direct gap lies at a point near k = (0.27, 0, 0). Here k is in the reciprocal axes of the conventional cell."]}, "run_times": {"relaxation_and_ground_state": ["The learned potential PET-MAD, first guess at the structure, which DFT may not use (18 atoms): 16 s on 4 vCPUs (AMD EPYC).", "r²SCAN single point, 3 runs (18 atoms): from 7 s (32 k-points) to 18 s (48 k-points, spin-polarised) on 4 vCPUs (Intel Xeon), summing to 39 s.", "r²SCAN relaxation (18 atoms, 48 k-points, 5 steps): 23 s on 4 vCPUs (Intel Xeon).", "r²SCAN single point with band energies (18 atoms, 48 k-points, bands at 53 k-points): 10 s on 16 vCPUs (Intel Xeon).", "r²SCAN single point with band energies (18 atoms, 48 k-points, bands at 35 k-points): 12 s on 4 vCPUs (Intel Xeon).", "r²SCAN+SOC single point with band energies, 2 runs (18 atoms, 32 k-points): 13 s (bands at 12 k-points) and 19 s (with a search for the band edges over many further k-points) on 16 vCPUs (Intel Xeon).", "Together these used 17 vCPU-minutes."]}}